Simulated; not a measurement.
{"material": "amorphous Si₅₄Ca₂₇La₁₉ oxide", "family": "silicate glasses and oxynitrides", "design": {"base": "Si", "second": "Ca", "second_percent": 27, "third": "La", "third_percent": 19, "fourth": null, "fourth_percent": 0, "nitrogen": 0}, "nominal_atomic_percent": {"Ca": 10.25, "La": 7.21, "O": 62.05, "Si": 20.49}, "method": "The learned potential PET-MAD-S 1.6 cooled 6 melts of about 101 atoms (starting temperature 3600 to 4200 K) at 80 to 93 K/ps, with its pressure corrected to DFT's, to 45% of their starting temperature, and then to 300 K in a few ps. r²SCAN+rVV10 then relaxed each glass's atoms and volume at 0 K. Springs kept the hot anions from pairing. So fast a quench leaves more disorder than a real glass has, and the composition may really crystallise or unmix. VASP then calculated the cells in r²SCAN+rVV10 at one k-point, without spin. A cell counts as relaxed if no force is over 0.15 eV/Å. A learned potential proposes how the ions follow a strain or a field, and directions in which it slides are pinned. That can leave one cell's modulus a fifth too high. The moduli are Voigt's averages, an upper bound. Neighbours are counted within 1.32 times the cation's usual distance to its three nearest anions, and their means are over the cations. The mean bond length averages each kind of bond's median. The formation energy is from the elements' crystals and molecules, whose runs had their own cutoff and k-meshes, with no correction. ε∞ and the Born charges are plain r²SCAN's. The spectrum is VASP's r²SCAN+U, with a U of 3 eV on La's 4f shell, in Dudarev's form. It is of independent electrons on a 2×2×2 mesh, with the empty bands raised by HSE06's shift from r²SCAN+U's levels. Tauc's line is fitted where α is 30,000 to 200,000 per cm, and no gap is given where it ends well below the cells' lowest transitions. The index is at 633 nm, from ε∞ in a finite field, with that spectrum's dispersion.", "check_against_measurements": {"summary": "Against measurements on dense films and bulk glasses of oxides and oxynitrides, this method's mean error, and its root-mean-square error in a change, were: density 1% low and 5% (45 cases); Young's modulus 18% low and 21% (29 cases); index 1% high and 3% (34 cases); dielectric constant κ 3% low and 37% (76 cases); Tauc gap 13% low and 23% (31 cases, and 1 with no value). Over amorphous materials of all sorts, they were 1% high and 2% for 50 bond lengths, and 1% high and 13% for 53 coordination numbers. No formation energy or thermal conductivity was compared. Those cases had no U on La, so the Tauc gap and the index with it haven't been compared with measurements.", "properties": {"density": {"bar": "met", "least_change_taken_as_resolved": "12%"}, "Young's modulus": {"bar": "missed, with an error in a change of 21% (23% among films), against a bar of 11% and 64% for predicting no change", "least_change_taken_as_resolved": "26%"}, "refractive index": {"bar": "missed, with an error in a change of 4.1% among films, against a bar of 3.5% and 19% for predicting no change", "least_change_taken_as_resolved": "7%"}, "dielectric constant κ": {"bar": "missed, with an error in a change of 37% (45% among films), against a bar of 15% and 90% for predicting no change", "least_change_taken_as_resolved": "45%"}, "Tauc gap": {"bar": "missed, with an error in a change of 23%, against a bar of 9% and 39% for predicting no change", "least_change_taken_as_resolved": "26%"}, "mean bond length": {"bar": "missed, with an error in a change of 2.7% among films, against a bar of 2% and 22% for predicting no change", "least_change_taken_as_resolved": "4%"}, "mean coordination number": {"bar": "missed, with an error in a change of 13% (15% among films), against a bar of 10% and 69% for predicting no change", "least_change_taken_as_resolved": "17%"}}}, "density_g_per_cm3": {"mean": 3.556, "standard_error": 0.039, "cells": 6}, "youngs_modulus_gpa": {"mean": 74.388, "standard_error": 2.623, "cells": 6}, "refractive_index": {"mean": 1.695, "standard_error": 0.007, "cells": 4}, "static_dielectric_constant": {"mean": 9.479, "standard_error": 0.2, "cells": 4}, "tauc_gap_ev": {"mean": 6.363, "standard_error": 0.055, "cells": 4}, "mean_coordination": {"mean": 5.204, "standard_error": 0.04, "cells": 6}, "mean_bond_length_angstrom": {"mean": 2.11, "standard_error": 0.011, "cells": 6}, "formation_energy_ev_per_atom": {"mean": -3.284, "standard_error": 0.007, "cells": 6}, "reuss_lower_bound_on_youngs_modulus_gpa": 68.677, "neighbours": {"Ca": {"O": {"number": 6.258, "median_distance_angstrom": 2.4}}, "La": {"O": {"number": 7.091, "median_distance_angstrom": 2.513}}, "O": {"Ca": {"number": 1.032, "median_distance_angstrom": 2.4}, "La": {"number": 0.83, "median_distance_angstrom": 2.513}, "Si": {"number": 1.322, "median_distance_angstrom": 1.63}}, "Si": {"O": {"number": 4.008, "median_distance_angstrom": 1.63}}}, "spectrum": {"note": "Near and below the gap it includes the defect states that so fast a quench leaves.", "photon_energy_ev": [5.4, 5.9, 6.4, 6.9, 7.4, 7.9, 8.4, 8.9, 9.4], "epsilon_2": [0.0, 0.004, 0.042, 0.162, 0.475, 1.073, 1.749, 2.36, 2.798]}, "notes_on_the_results": {"remarks": ["HSE06's highest filled and lowest empty levels at Γ, which may be a defect's, lie 5.56, 5.76, 5.81, 5.60 eV apart in the cells. It puts the six levels on each side of the gap 1.18 eV further apart, on average, than r²SCAN+U does.", "Tauc's line is fitted to the cells' mean r²SCAN+U spectrum of independent electrons, raised by that much, where α is 30,000 to 200,000 cm⁻¹. α first reaches 10,000 cm⁻¹ at 6.50 eV and 100,000 cm⁻¹ at 7.50 eV.", "The cells' own indices are 1.703, 1.674, 1.703, 1.700, and those cells' mean density is 3.543 g/cm³."]}, "run_times": ["melt and quench on the learned potential PET-MAD-S 1.6 (with VASP's single points, to correct its pressure), 6 runs (100 to 103 atoms): 8,041 to 8,543 s each on 4 vCPUs (AMD EPYC).", "r²SCAN+rVV10 relaxation in VASP, 6 runs (100 to 103 atoms): 540 to 758 s each on 16 vCPUs (AMD EPYC, Intel Xeon).", "r²SCAN response to a field in VASP, 4 runs (100 to 103 atoms): 1,873 to 4,536 s each on 16 vCPUs (AMD EPYC, Intel Xeon).", "r²SCAN+rVV10 force constants in VASP, 4 runs (100 to 103 atoms): 910 to 1,222 s each on 16 vCPUs (AMD EPYC, Intel Xeon).", "r²SCAN+rVV10 elastic constants in VASP, 6 runs (100 to 103 atoms): 1,227 to 2,300 s each on 16 vCPUs (AMD EPYC, Intel Xeon).", "HSE06 levels in VASP, 4 runs (100 to 103 atoms): 261 to 547 s each on 16 vCPUs (AMD EPYC, Intel Xeon).", "r²SCAN+U levels in VASP, 4 runs (100 to 103 atoms): 254 to 336 s each on 4 vCPUs (AMD EPYC, Intel Xeon).", "r²SCAN+U optical spectrum in VASP, 4 runs (100 to 103 atoms): 839 to 992 s each on 16 vCPUs (AMD EPYC, Intel Xeon)."]}